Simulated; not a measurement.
{"formula": "Rb3MnCl7", "space_group": "P4/mbm", "property": "Bader charges", "method": {"name": "r²SCAN+U+rVV10 (U = 1.7 eV on Mn), with Bader's analysis of the density", "program": "our DFT code", "known_error": "In our tests on over 100 crystals, our DFT code's and VASP's mean charges of an element differed by 0.01 e in the median, and by about 0.3 e at most, in perchlorates, where our DFT code's match a calculation with all the electrons."}, "notes": ["Sites are numbered by element in the order of the structure's list, and are given only where an element's atoms differ by 0.05 e or more.", "A Bader charge is not an oxidation state: in a salt it's usually smaller, and in an alloy it also counts how the atoms share the space.", "Our own script averages the atoms' charges, and gives any maximum of the density on a bond between two like atoms of a non-metal or metalloid to those atoms.", "The remaining notes are on the crystal's structure and ground state.", "In our tests on five chlorides and bromides, the gap in r²SCAN with a U was up to 1.5 eV too narrow.", "r²SCAN+U+rVV10 can choose the wrong magnetic order, or give one to a crystal that really has none."], "caution": "The crystal's structure or ground state is in some doubt; see the notes after the results.", "values": {"mean_charges_e": {"Rb": 0.88, "Mn": 1.67, "Cl": -0.61}, "charges_of_unlike_sites_e": {"Cl1": -0.86, "Cl2": -0.57, "Cl3": -0.58}, "mean_basin_volumes_Å3": {"Rb": 28.1, "Mn": 8.2, "Cl": 31.1}}, "structure": {"cell": {"a": 9.539, "c": 6.813}, "sites": [["Rb", "2a", 0, 0, 0], ["Rb", "4h", 0.1768, 0.6768, 0.5], ["Mn", "2d", 0, 0.5, 0], ["Cl", "2b", 0, 0, 0.5], ["Cl", "4g", 0.1689, 0.6689, 0], ["Cl", "8k", 0.3814, 0.8814, 0.2393]], "relaxed_in": "r²SCAN+U+rVV10 (U = 1.7 eV on Mn)", "starting_structure": "a calculated one from the Alexandria database"}, "ground_state": {"method": "r²SCAN+U+rVV10", "program": "our DFT code", "energy_above_hull_meV_per_atom": 44, "magnetic_order": "ferromagnetic", "kind_of_order_is_decided_in_this_method": false}, "notes_on_the_results": {"notes": ["The remaining notes are on the crystal's structure and ground state.", "The magnetic order is undecided, since the lowest states are too close to rank with confidence.", "The gap depends on the order: in r²SCAN+U+rVV10 and on the same k-points, another state, with opposed spins and no net moment, has a gap that is 0.17 eV wider."]}, "run_times": {"this_property": ["Our DFT code, r²SCAN+U+rVV10 single point with Bader charges (22 atoms, 72 k-points, spin-polarised): 85 s on 16 vCPUs (Intel Xeon)."]}}